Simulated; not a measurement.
{"formula": "C7H8N6O2S", "space_group": "P-1", "property": "effective masses", "method": {"name": "r²SCAN+rVV10 without spin–orbit coupling or phonons, as the bare bands' conductivity masses, averaged over each edge's carriers at 300 K", "program": "The DFT code and BoltzTraP2 26.3.1"}, "notes": ["A carrier's mass is the harmonic mean over directions.", "The distance to the next band is the least at one k-point, among the states within 0.1 eV of the edge.", "A density-of-states mass gives the effective density of states at 300 K, and can lie under the conductivity mass where a band isn't parabolic.", "Values are capped at 50 mₑ. A heavier mass is only rough, and the interpolation's noise can make it far too light.", "Coordinates of k are in the reciprocal axes of the conventional cell."], "caution": "Some of these results are doubtful; see the notes after them.", "values": {"electron_mass_mₑ": 8.9, "electron_masses_by_direction_mₑ": {"at 6° from a": 4.1, "at 15° from the normal to the ac plane": 12, "normal to the ab plane": "over 50"}, "electron_density_of_states_mass_mₑ": 7.5, "effective_density_of_conduction_states_at_300_K_per_cm3": 5.1e+20, "conduction_bottom_at": "zone-boundary point k = (0.5, −0.5, 0.5)", "distance_to_the_next_conduction_band_eV": 0.08, "hole_mass_mₑ": 13, "hole_masses_by_direction_mₑ": {"along a": 5.3, "at 12° from b": 22, "at 2° from the normal to the ab plane": "over 50"}, "hole_density_of_states_mass_mₑ": 11, "effective_density_of_valence_states_at_300_K_per_cm3": 8.9e+20, "valence_top_at": "zone-boundary point k = (0.5, 0, −0.5)", "distance_to_the_next_valence_band_eV": 0.09}, "structure": {"cell": {"a": 7.248, "b": 8.277, "c": 8.324, "alpha": 101.28, "beta": 95.31, "gamma": 102.84}, "sites": [["C", "2i", 0.0114, 0.2242, 0.4032], ["C", "2i", 0.1982, 0.3462, 0.4057], ["C", "2i", 0.2051, 0.5003, 0.1762], ["C", "2i", 0.256, 0.4667, 0.0205], ["C", "2i", 0.2693, 0.0038, 0.6318], ["C", "2i", 0.3044, 0.2628, 0.1253], ["C", "2i", 0.3654, 0.1107, 0.1544], ["H", "2i", 0.1507, 0.6002, 0.2446], ["H", "2i", 0.1939, 0.469, 0.4797], ["H", "2i", 0.3165, 0.3054, 0.4631], ["H", "2i", 0.2801, -0.0039, 0.0679], ["H", "2i", 0.3537, 0.0933, 0.2798], ["H", "2i", 0.4042, 0.2348, 0.7747], ["H", "2i", 0.5148, 0.1244, 0.1359], ["H", "2i", 0.4701, 0.851, 0.3834], ["O", "2i", 0.2054, 0.7037, 0.944], ["O", "2i", 0.3004, 0.5195, 0.7672], ["N", "2i", 0.1111, 0.7405, 0.5001], ["N", "2i", 0.2362, 0.3689, 0.2413], ["N", "2i", 0.2538, 0.569, 0.9033], ["N", "2i", 0.2706, 0.8684, 0.5172], ["N", "2i", 0.3161, 0.3208, 0.989], ["N", "2i", 0.4084, 0.1467, 0.6716], ["S", "2i", 0.0616, 0.9789, 0.7247]], "relaxed_in": "r²SCAN+rVV10", "starting_structure": "a measured one from the Crystallography Open Database"}, "ground_state": {"method": "r²SCAN+rVV10", "program": "dft", "energy_above_hull_meV_per_atom": 335, "magnetic_order": "none"}, "notes_on_the_results": {"notes": ["Electrons, whose edge lies at the zone-boundary point k = (0.5, −0.5, 0.5): 4.11 mₑ at 6° from a, 11.9 at 15° from the normal to the ac plane and 87 normal to the ab plane, with a harmonic mean of 8.86. Their density-of-states mass, with all bands and valleys, is 7.47 mₑ. At the edge's own wavevector, the next band lies 0.17 eV higher. Among the states within 0.1 eV of the edge, that vertical distance falls to about 0.08 eV.", "Holes, whose edge lies at the zone-boundary point k = (0.5, 0, −0.5): 5.27 mₑ along a, 21.9 at 12° from b and 280 at 2° from the normal to the ab plane, with a harmonic mean of 12.6. Their density-of-states mass, with all bands and valleys, is 10.8 mₑ. At the edge's own wavevector, the next band lies 0.33 eV lower. Among the states within 0.1 eV of the edge, that vertical distance falls to about 0.09 eV.", "HSE06 puts the valence top at zone-boundary point k = (0.5, 0, 0), so the holes' masses may differ from these.", "The remaining notes are on the crystal's structure and ground state.", "Its volume ends 7% smaller and its cell's a ends 7% shorter than in the measured structure from which it began. The calculation leaves out thermal and zero-point expansion.", "In our tests on crystals of molecules, so narrow a gap in r²SCAN+rVV10 was typically 25 to 40% narrower than HSE06's, which may itself be too narrow."], "on_the_method": {"known_error": "We have no test on crystals of molecules or on bands as narrow as its electrons' and holes', whose masses depend strongly on the functional, and whose real carriers often hop as small polarons."}}, "run_times": {"this_property": ["r²SCAN+rVV10 single point with band energies, 6 runs (48 atoms, 24 k-points): from 8 s (bands at 1 k-point) to 41 s (bands at 320 k-points) on 16 vCPUs (AMD EPYC), summing to 2.8 min.", "BoltzTraP2, band interpolation and Boltzmann transport (48 atoms, 4 bands, 477 irreducible k-points): 4 s on 4 vCPUs (AMD EPYC).", "Together these used 45 vCPU-minutes."]}}